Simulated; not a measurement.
{"formula": "Sr2PdRhO6", "space_group": "C2/m", "property": "Bader charges", "method": {"name": "r²SCAN, with Bader's analysis of the density", "program": "our DFT code", "known_error": "In our tests on over 100 crystals, our DFT code's and VASP's mean charges of an element differed by 0.01 e in the median, and by about 0.3 e at most, in perchlorates, where our DFT code's match a calculation with all the electrons."}, "notes": ["A Bader charge is not an oxidation state: in a salt it's usually smaller, and in an alloy it also counts how the atoms share the space.", "Our own script averages the atoms' charges, and gives any maximum of the density on a bond between two like atoms of a non-metal or metalloid to those atoms.", "Electrons between the atoms, as in an electride, count as an atom's unless the density has a maximum there.", "The remaining notes are on the crystal's structure and ground state.", "Without a U, r²SCAN can turn an insulating oxide or halide with moments into a metal.", "r²SCAN can give a metal moments that are too large, or that the real one lacks, and can choose the wrong order."], "caution": "The crystal's structure or ground state is in some doubt; see the notes after the results.", "structure": {"cell": {"a": 10.504, "b": 5.391, "c": 5.056, "beta": 110.18}, "sites": [["Sr", "4i", 0.2285, 0, 0.7101], ["Pd", "2a", 0, 0, 0], ["Rh", "2d", 0, 0.5, 0.5], ["O", "4i", 0.325, 0, 0.2284], ["O", "8j", 0.0721, 0.2469, 0.3043]], "relaxed_in": "r²SCAN", "starting_structure": "a calculated one from the Alexandria database"}, "values": {"mean_charges_e": {"Sr": 1.62, "Pd": 0.99, "Rh": 1.89, "O": -1.02}, "mean_basin_volumes_Å3": {"Sr": 16.0, "Pd": 16.1, "Rh": 10.0, "O": 12.7}}, "ground_state": {"method": "r²SCAN", "program": "our DFT code", "energy_above_hull_meV_per_atom": 78, "magnetic_order": "ferromagnetic", "kind_of_order_is_decided_in_this_method": false}, "notes_on_the_results": {"notes": ["The remaining notes are on the crystal's structure and ground state.", "The magnetic order is undecided, since the lowest states are too close to rank with confidence.", "The ground state leaves out spin–orbit coupling, which is strong on Rh, and can change or remove the moments, and with them the order and any gap."]}, "run_times": {"this_property": ["Our DFT code, r²SCAN single point with Bader charges (10 atoms, 864 k-points, spin-polarised): 49 s on 16 vCPUs (Intel Xeon)."]}}